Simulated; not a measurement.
{"formula": "C9H9NO3", "space_group": "P-1", "property": "band gap", "method": {"name": "HSE06, without phonons or spin–orbit coupling, but for the values that name the coupling", "program": "dft", "known_error": ""}, "notes": ["HSE06's band edges were sought on its k-mesh, at points where the ground state's bands lie at or near their edges, and where its own levels pointed to a narrower gap. So a place that symmetry doesn't fix is usually taken from those bands, and is only rough.", "Coordinates of k are in the reciprocal axes of the conventional cell."], "values": {"band_gap_eV": 2.5, "gap_type": "indirect, but nearly direct", "valence_top_at": "zone-boundary point k = (0.5, −0.5, 0)", "conduction_bottom_at": "near k = (0.24, −0.01, 0.43)", "least_direct_gap_eV": 2.53, "least_direct_gap_at": "zone-boundary point k = (0.5, 0, −0.5)", "band_gap_with_spin_orbit_eV": 2.5}, "structure": {"cell": {"a": 5.546, "b": 8.226, "c": 9.309, "alpha": 105.48, "beta": 90.8, "gamma": 98.91}, "sites": [["C", "2i", 0.0114, 0.3532, 0.1948], ["C", "2i", 0.0716, 0.1879, 0.9429], ["C", "2i", 0.1371, 0.7611, 0.109], ["C", "2i", 0.1406, 0.2466, 0.0961], ["C", "2i", 0.1814, 0.0188, 0.697], ["C", "2i", 0.1939, 0.5967, 0.8591], ["C", "2i", 0.214, 0.0783, 0.8471], ["C", "2i", 0.2661, 0.4286, 0.618], ["C", "2i", 0.2673, 0.6558, 0.0118], ["H", "2i", 0.0428, 0.0448, 0.6275], ["H", "2i", 0.0714, 0.397, 0.3118], ["H", "2i", 0.0798, 0.3572, 0.5986], ["H", "2i", 0.1979, 0.8055, 0.2261], ["H", "2i", 0.2831, 0.5347, 0.5667], ["H", "2i", 0.2987, 0.2071, 0.1381], ["H", "2i", 0.3618, 0.0383, 0.8998], ["H", "2i", 0.3947, 0.3436, 0.5724], ["H", "2i", 0.4256, 0.6153, 0.0522], ["O", "2i", 0.2811, 0.848, 0.4794], ["O", "2i", 0.3312, 0.4921, 0.7745], ["O", "2i", 0.5035, 0.1372, 0.3195], ["N", "2i", 0.3293, 0.9052, 0.6167]], "relaxed_in": "r²SCAN+rVV10", "starting_structure": "a measured one from the Crystallography Open Database"}, "ground_state": {"method": "r²SCAN+rVV10", "program": "dft", "energy_above_hull_meV_per_atom": 374, "band_gap_eV": 1.87, "magnetic_order": "none"}, "notes_on_the_results": {"notes": ["Spin–orbit coupling doesn't change the gap in r²SCAN on this structure, and so is taken not to change HSE06's.", "The remaining notes are on the crystal's structure and ground state.", "Its volume ends 5% smaller than in the measured structure from which it began. The calculation leaves out thermal and zero-point expansion."]}, "run_times": {"this_property": ["HSE06 single point with band energies (44 atoms, 24 k-points, bands at 5 k-points): 28 s on 16 vCPUs (AMD EPYC).", "r²SCAN single point, 2 runs (44 atoms): 8 s (24 k-points) and 12 s (96 k-points) on 16 vCPUs (AMD EPYC).", "r²SCAN single point with band energies, 3 runs (44 atoms, 24 k-points): from 7 s (bands at 38 k-points) to 19 s (bands at 114 k-points) on 16 vCPUs (AMD EPYC), summing to 34 s.", "r²SCAN+SOC single point with band energies (44 atoms, 24 k-points, with a search for the band edges over many further k-points): 17 s on 16 vCPUs (AMD EPYC).", "Together these used 26 vCPU-minutes.", "Of these, the runs added for a study of the band edges with spin–orbit coupling (methods run: r²SCAN, r²SCAN+SOC) used 19 vCPU-minutes.", "A calculation may also rest on runs that weren't added for it."]}}